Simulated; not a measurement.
{"formula": "Mn2FeGe5", "space_group": "P-4n2", "property": "magnetic moments under pressure", "method": {"name": "r²SCAN, from cells of slightly less and more volume with the shape and atoms relaxed, at 0 K", "program": "dft", "known_error": "In our tests of r²SCAN on three strongly magnetic metals, the net moment's fall with pressure was within 12% of the measured one in two of them, but three times too small in YFe₂, and in 29 crystals whose d ln m/d ln V was 1 or more, another meta-GGA found no magnetic order in half, and typically differed by a factor of two in the rest."}, "notes": ["The remaining notes are on the crystal's structure and ground state.", "r²SCAN puts the magnetic metals Cr, Fe and Co too low in energy beside many of their compounds, so one that has been made can seem unstable, most of all where that element is among its competing phases.", "r²SCAN can give a metal moments that are too large, or that the real one lacks, and can choose the wrong order."], "values": {"log_moment_slope_with_log_volume": 2.28, "hydrostatic_bulk_modulus_GPa": 82.9}, "structure": {"cell": {"a": 5.753, "c": 13.987}, "sites": [["Mn", "2a", 0, 0, 0], ["Mn", "2c", 0, 0.5, 0.25], ["Mn", "4e", 0, 0, 0.33], ["Fe", "4h", 0, 0.5, 0.5865], ["Ge", "4f", 0.3241, 0.1759, 0.25], ["Ge", "8i", 0.1604, 0.2704, 0.4485], ["Ge", "8i", 0.1638, 0.8041, 0.1507]], "relaxed_in": "r²SCAN", "starting_structure": "a calculated one from the Materials Project"}, "ground_state": {"method": "r²SCAN", "program": "dft", "energy_above_hull_meV_per_atom": 165, "magnetic_order": "ferrimagnetic"}, "notes_on_the_results": {"notes": ["With 2% less and more volume (steps of 0.02 in ln V), and the shape and atoms relaxed, in the same magnetic order, the pressure changes by +1.80 and −1.51 GPa, which is a bulk modulus of 82.9 GPa. Each 1% of volume changes a by 0.29% and c by 0.42%.", "The integral of the spin density's size, which is 1.02 μB per atom, changes by −4.50% when squeezed and by +4.62% when stretched, so d ln m/d ln V is 2.28."]}, "run_times": {"this_property": ["r²SCAN relaxation in a fixed cell, 5 runs (32 atoms, 100 k-points, spin-polarised): from 53 s (1 step) to 1.9 min (4 steps) on 16 vCPUs (AMD EPYC), summing to 7.0 min."]}}